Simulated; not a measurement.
{"formula": "Ag2Au8Zn", "space_group": "C2/m", "property": "relaxed structure and formation energy", "method": {"name": "r²SCAN", "program": "dft", "known_error": "On alloys and other crystals with few anions or none in our tests, it missed measured formation enthalpies by 0.05 eV per atom and volumes by 1.5% on average. Its competing phases and elements may have used any of our builds. Put on one zero, their energies agreed within 0.13 meV per atom in nine of ten, but about one magnetic run in fifty ended in another state."}, "notes": ["A learned potential took the relaxation's first steps, and DFT finished it. No distortion of lower symmetry was looked for, except any that an order of spins or orbitals brings, so the crystal may be unstable against one.", "The values with spin–orbit coupling rest on a further run, with no atom moved. All the others leave it out.", "The hull is built from a list of measured and predicted phases of these elements, in the same method. Most of those were relaxed by a learned potential and then loosely by DFT, which in a few left the potential's cell as it was.", "In our tests the cohesive energies of 22 transition metals missed by 0.4 eV per atom on average, and a compound carries its elements' errors in proportion.", "The states at the Fermi level are averaged over about 0.1 eV.", "A label such as Au1 counts that element's sites, in the structure's order.", "The formation energy is relative to fcc Ag, fcc Au and hcp Zn.", "Our list of phases has no other structure of this formula, so none was compared."], "values": {"formation_energy_eV_per_atom": -0.081, "energy_above_hull_meV_per_atom": 13, "cohesive_energy_eV_per_atom": 3.23, "band_gap_eV": 0.0, "states_at_fermi_level_per_eV_per_atom": 0.25, "unenhanced_sommerfeld_coefficient_mJ_per_K2_per_mol_of_atoms": 0.6, "density_g_per_cm3": 16.32, "volume_Å3_per_atom": 17.18, "magnetic_order": "none", "formation_energy_with_spin_orbit_eV_per_atom": -0.082, "band_gap_with_spin_orbit_eV": 0.0, "states_at_fermi_level_with_spin_orbit_per_eV_per_atom": 0.26, "dimensions_of_bonding": 3, "is_polar": false, "nearest_neighbours_Å": {"Au–Zn": 2.81, "Au–Au": 2.84, "Ag–Au": 2.88}, "neighbours": {"Ag": "10 Au at 2.88 to 2.95 Å and 2 Ag at 2.90 Å [cuboctahedron]", "Au1": "1 Zn at 2.81 Å, 8 Au at 2.86 to 2.98 Å and 3 Ag at 2.90 Å [cuboctahedron]", "Au2": "1 Zn at 2.86 Å, 8 Au at 2.87 to 2.98 Å and 3 Ag (2 at 2.91 and 1 at 2.93 Å) [cuboctahedron]", "Au3": "7 Au at 2.84 to 2.93 Å, 2 Zn at 2.88 Å and 3 Ag (1 at 2.90 and 2 at 2.95 Å) [cuboctahedron]", "Au4": "9 Au at 2.84 to 2.97 Å, 1 Ag at 2.88 Å and 2 Zn at 2.88 Å [cuboctahedron]", "Zn": "12 Au (2 at 2.81, 2 at 2.86 and 8 at 2.88 Å) [cuboctahedron]"}, "lowest_mixture_of_other_formulas": [{"formula": "AgAu3", "space_group": "Pm-3m", "share_of_atoms": 0.485, "formation_energy_eV_per_atom": -0.06, "structure_is_from": "the Materials Project"}, {"formula": "Au3Zn", "space_group": "Cmce", "share_of_atoms": 0.364, "formation_energy_eV_per_atom": -0.149, "structure_is_from": "the Materials Project"}, {"formula": "Ag2Au3", "space_group": "P4/m", "share_of_atoms": 0.151, "formation_energy_eV_per_atom": -0.071, "structure_is_from": "OQMD"}], "energy_above_that_mixture_meV_per_atom": 13}, "structure": {"cell": {"a": 14.741, "b": 4.107, "c": 6.472, "beta": 105.27}, "sites": [["Ag", "4i", 0.2754, 0, 0.3676], ["Au", "4i", 0.0896, 0, 0.4402], ["Au", "4i", 0.1798, 0, 0.9095], ["Au", "4i", 0.3651, 0, 0.8243], ["Au", "4i", 0.4548, 0, 0.2695], ["Zn", "2a", 0, 0, 0]], "relaxed_in": "r²SCAN", "before_relaxation": {"source": "a calculated one from the Alexandria database", "space_group": "C2/m", "cell": {"a": 14.933, "b": 4.141, "c": 6.518, "beta": 104.73}, "sites": [["Ag", "4i", 0.2753, 0, 0.3673], ["Au", "4i", 0.0896, 0, 0.4431], ["Au", "4i", 0.18, 0, 0.9086], ["Au", "4i", 0.3644, 0, 0.8231], ["Au", "4i", 0.4553, 0, 0.2682], ["Zn", "2a", 0, 0, 0]]}}, "notes_on_the_results": {"notes": ["The relaxed crystal is itself among the listed phases, one from Alexandria.", "No lower state came from starting with parallel spins."]}, "run_times": {"relaxation_and_ground_state": ["The learned potential PET-MAD, first guess at the structure, which DFT may not use (11 atoms): 9 s on 4 vCPUs (Intel Xeon).", "r²SCAN single point, 2 runs (11 atoms): 15 s (60 k-points, spin-polarised) and 18 s (200 k-points, light settings) on 4 vCPUs (AMD EPYC).", "r²SCAN single point, 3 runs (11 atoms): from 8 s (200 k-points, spin-polarised, light settings) to 16 s (512 k-points) on 16 vCPUs (AMD EPYC), summing to 38 s.", "r²SCAN relaxation, 2 runs (11 atoms): 17 s (200 k-points, 9 steps) and 39 s (512 k-points, 6 steps) on 16 vCPUs (AMD EPYC).", "r²SCAN single point with band energies (11 atoms, 240 k-points, bands at 366 k-points): 17 s on 16 vCPUs (AMD EPYC).", "r²SCAN single point with density of states (11 atoms, 135 k-points, 1,080-point k-mesh for the density of states): 14 s on 16 vCPUs (AMD EPYC).", "r²SCAN+SOC single point with density of states (11 atoms, 135 k-points, 1,080-point k-mesh for the density of states): 74 s on 16 vCPUs (AMD EPYC).", "Together these used 56 vCPU-minutes."]}}